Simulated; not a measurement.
{"what": "Modifying a surface, as before an etch: H replaced by Cl, on 4H-SiC(000-1), with one H on each top C atom", "coverage": "1 exchange in the cell, which is 1.0 per nm², or 1/12 for each (1×1) cell of the unreconstructed face", "series": "The coverage changes, through 1, 3, 6, 9 and 12 in the cell.", "method": "Plane-wave PAW DFT in our DFT code, with a smooth cutoff centred on 570 eV, a Γ-centred 3×3 mesh, a dipole correction, and Gaussian smearing of 0.02 eV, extrapolated to zero. Slabs and gases were relaxed in r²SCAN+rVV10. RPBE, rev-vdW-DF2 and HSE06 are single points on the r²SCAN+rVV10 structures and lattice, and of those only rev-vdW-DF2 has dispersion. The cell keeps the untreated lattice, so a modified layer can be strained. Energies have no zero-point, thermal or spin–orbit terms, and none is a barrier. Each slab's energy had a search for lower electronic states, spin-polarised ones included (a lighter one in HSE06). Each gas is the lowest of a few shapes, in each functional's own lowest spin, which needn't be the measured ground state.", "starting_surface": "C₄₈H₂₄Si₄₈, over 98.3 Å². The slab was cut from the bulk crystal, with 4 bilayers and an H-capped back. The lowest bilayer and its H are held. It ends on a hexagonally stacked bilayer, which is one of this polytype's two sorts of terrace.", "search": "Basin hopping with short anneals, on the learned potentials PET-MAD-XS and PET-MAD-S (1.6), which have no spin, tried 5,798 structures, with the added atoms on the surface, in its bonds and beneath it. The lowest structures with other added elements were also tried here, first on a learned potential. The surface's own atoms could move, but none was added or lost beyond the exchange, which fixes only the net composition. A structure didn't count if a molecule had come off (but for a hydride that hydrogen bonds hold), if two like added atoms had bonded, if one lay among the held atoms, or if it stood over 6 Å above the starting top. DFT calculated 1 of them and relaxed 1, with PET-MAD-S choosing the optimiser's steps. The lowest in this cell needn't be the real surface's form, nor one that it can reach.", "known_errors": "This kind's check against measurements passed for structures, and missed for energies and levels. In r²SCAN+rVV10, 25 bond lengths of adatoms on metals, Si and Ge were off by a mean 1.3% (0.03 Å), and the commonest site was right in all 30 layers, though for I on Ni(100) the lowest structure was a rebuilt one, and not the measured overlayer. It overbound H, O, Cl and I on metals by a mean 12% of the bond to the free atom (0.41 eV in 14 cases, against a mark of 8%), and by 28% in the four with a halogen. On those 14, rev-vdW-DF2 erred by 12% and RPBE by 5%. They take the lowest calculated coverage, which can be below the measured one. In r²SCAN+rVV10, eight changes of a work function, ionisation energy or electron affinity were off by a mean 38% (0.51 eV, against a mark of 25%), and 11 of 12 measured signs were right. The largest error was 87% (2.6 eV), for O on diamond, where the search found a rebuilt layer that the real surface needn't have. No binding energy was checked on a semiconductor. Against nine measured enthalpies of reactions among main-group gases, the bare electronic energies were off by a mean 2% (0.16 eV) in r²SCAN+rVV10, 8% in RPBE, 5% in rev-vdW-DF2 and 2% in HSE06. Against four of tungsten's fluorides, which also lack spin–orbit coupling, r²SCAN+rVV10 overbound by a mean 7% (0.9 eV). Removal energies haven't been checked against measurements, and aren't etch rates. They can jump by several eV between coverages, with how well the hole heals. Of about 1,600 whose remaining atoms another calculation also reached, a fifth were over 10% lower with the rest in its lowest known form. RPBE's removal energies can be far below the others'. In one test each on Si, TiN and HfO₂, relaxing the slabs in RPBE at its own volume raised them by 1, 5 and 19% (up to 0.65 eV), which closed under a fifth of that difference. A second search, twice as hard and from another seed, ended over 0.05 eV a cell above or below the first in 3 of 78 plain overlayers, and in 33 of 76 rebuilt layers. Those 33 differed by a median 3% of the mean reaction energy (0.04 eV), and four by over 10%. On the same structures and one k-point, VASP differed from our DFT code by a mean 0.7% in both 173 reaction energies (0.01 eV) and 100 removal energies (0.03 eV).", "lowest_structure_in_r²SCAN+rVV10": "The added atoms lie on the surface, and break none of its back bonds.", "reaction_energies_eV (negative is downhill)": [{"reaction": "H(surface) + HCl(g) → Cl(surface) + H₂(g)", "mean_from_the_starting_surface": {"r²SCAN+rVV10": 0.68, "RPBE": 0.95, "rev-vdW-DF2": 0.57, "HSE06": 0.94}, "methods_on_its_sign": "they agree"}, {"reaction": "H(surface) + 1/2 Cl₂(g) → Cl(surface) + 1/2 H₂(g)", "mean_from_the_starting_surface": {"r²SCAN+rVV10": -0.28, "RPBE": 0.05, "rev-vdW-DF2": -0.29, "HSE06": -0.04}, "methods_on_its_sign": "they disagree, though the two with dispersion agree"}], "taking_off_an_atom": {"about": "The energy to take one atom of the surface into the gas, alone or with ligands from within 5 Å. PET-MAD-S ranked up to 12 unlike atoms that have enough within that reach, mostly with only their own and the nearest others, and DFT relaxed what the easiest of those left behind. That had no further search, so each value is an upper bound on its reaction's energy in this cell. A lone atom was taken from a modified site. Bonds and moves are net changes, since a like atom can drop into the hole. Only these products were tried.", "from_the_starting_surface": [{"leaves_as": "Si(g)", "its_unpaired_electrons_in_r²SCAN+rVV10": 2, "energy_eV": {"r²SCAN+rVV10": 12.43, "RPBE": 11.65, "rev-vdW-DF2": 12.36, "HSE06": 12.65}, "methods_on_the_sign": "they agree", "bonds_cut": {"C–Si": 4}, "atoms_tried": 1, "largest_move_of_the_rest_Å": 0.59, "with_the_rest_in_its_lowest_known_form": {"about": "Another calculation reached a lower structure of the remaining atoms, by taking SiH₄ off the surface with added H (4 in the cell). Getting there from this one may take several hops, which weren't calculated.", "energy_eV": {"r²SCAN+rVV10": 11.87, "RPBE": 10.19, "rev-vdW-DF2": 10.94, "HSE06": 11.71}}}]}, "the_modified_layer": {"about": "All in r²SCAN+rVV10, as means over each group. For the surface's own atoms, two numbers are the values before and after the modification. Bonds are judged by distance. A back bond joins two of the starting surface's atoms, other than H and terminal groups, and counts as broken once it's 25% longer or another atom has gone into it. ICOHP (more negative for a stronger covalent bond, and not a bond energy) and the bond order ICOBI come from our DFT code's own, still provisional projection, and compare only between bonds of the same elements. Bader's charges are left out where their basins are in doubt. Löwdin's depend on the projection, and show only trends.", "added_atoms": [{"atoms": "1 Cl, bonded to 1 C", "height_over_those_Å": 1.84, "Bader_charge_e": -0.34, "Löwdin_charge_e": -0.1, "Cl–C": {"length_Å": 1.838, "ICOHP_eV": -6.92, "ICOBI": 0.91}}], "lowest_and_highest_added_atom_over_the_starting_top_Å": [0.71, 0.71], "mean_distance_to_the_nearest_like_added_atom_Å": {"Cl": 10.65}, "the_surface's_atoms": [{"atoms": "1 C, bonded to 1 Cl of the added atoms", "rise_Å": -0.03, "Bader_charge_e": [-2.19, -1.93], "change_of_Löwdin_charge_e": 0.24, "back_bonds_an_atom": {"before": 3.0, "kept": 3.0}, "kept_back_bonds": {"to": "Si", "length_Å": [1.873, 1.888], "ICOHP_eV": [-7.27, -7.13], "ICOBI": [0.843, 0.815]}}], "broken_back_bonds_in_the_cell": 0}, "levels_eV": {"about": "The edges are the highest filled and lowest empty levels on the mesh, from the vacuum over the top face. The whole slab's are often states of its untreated back, so the upper half's take only levels with a third or more of their weight above about the starting slab's middle, and can jump by 1 eV or more as a level crosses that share. They are a thin slab's, which may be surface states, and aren't the bulk's ionisation energy or electron affinity.", "edges": {"r²SCAN+rVV10": {"before": {"whole_slab": [-4.09, -1.16], "upper_half": [-4.09, -1.16]}, "after": {"whole_slab": [-4.56, -1.7], "upper_half": [-4.56, -1.7]}}, "HSE06": {"before": {"whole_slab": [-4.46, -0.96], "upper_half": [-4.46, -0.96]}, "after": {"whole_slab": [-4.94, -1.5], "upper_half": [-4.94, -1.5]}}}, "rise_of_the_vacuum_level_over_the_held_atoms'_potential": {"r²SCAN+rVV10": 0.47, "RPBE": 0.45, "rev-vdW-DF2": 0.44, "HSE06": 0.47}}, "other_structures": {"others_that_r²SCAN+rVV10_relaxed_to_within_0.01_to_0.2_eV_a_cell": 0}, "structure": {"about": "Relaxed in r²SCAN+rVV10, in Cartesian Å, and without its 72 deepest atoms.", "cell": [[10.652, 0.0, 0.0], [-5.326, 9.225, 0.0], [0.0, 0.0, 30.0]], "added": ["Cl 2.66 1.54 13.45"], "others": ["H 2.66 7.69 12.74", "H 7.99 4.61 12.74", "H 0.01 3.08 12.74", "H 2.66 4.60 12.74", "H -5.32 9.22 12.74", "H 7.99 1.54 12.74", "H 0.00 6.15 12.74", "H -2.67 7.70 12.74", "H 5.32 0.01 12.74", "H 5.32 3.07 12.74", "H 5.32 6.15 12.74", "C 2.66 4.61 11.64", "C -2.66 7.69 11.64", "C 5.32 9.22 11.64", "C 0.00 3.08 11.64", "C 0.00 9.22 11.64", "C 5.33 3.07 11.64", "C 7.99 4.61 11.64", "C 2.66 7.69 11.64", "C 7.99 1.54 11.64", "C 0.00 6.15 11.64", "C 5.32 6.15 11.64", "C 2.66 1.54 11.61", "Si -0.89 1.54 11.05", "Si -0.89 7.69 11.05", "Si 1.77 6.15 11.05", "Si 4.44 4.61 11.05", "Si 7.10 3.07 11.05", "Si 7.10 6.15 11.05", "Si 1.78 9.22 11.05", "Si -0.89 4.61 11.05", "Si 4.44 7.69 11.04", "Si -3.56 9.21 11.04", "Si 1.76 3.09 11.04", "Si 4.46 1.54 11.04", "C 1.78 6.15 9.15", "C 7.10 3.08 9.15", "C 7.10 6.15 9.15", "C -0.89 4.61 9.15", "C -0.89 7.69 9.15", "C 4.44 4.61 9.15", "C 4.44 7.69 9.15", "C 1.78 9.22 9.15", "C 9.76 1.54 9.15", "C 1.78 0.00 9.15", "C 1.78 3.07 9.15", "C 4.44 1.54 9.15"]}, "run_times": ["r²SCAN+rVV10 relaxation of the starting surface in our DFT code, with other functionals' single points (120 atoms): 1,054 s on 16 vCPUs (Intel Xeon).", "r²SCAN+rVV10 relaxations of a gas in our DFT code, with other functionals' single points, 4 runs (1 to 2 atoms): 29 to 470 s each on 8 vCPUs (AMD EPYC).", "relaxations with the treatment undone, on the learned potential PET-MAD-S (1.6): 135 s on 16 vCPUs (AMD EPYC).", "r²SCAN+rVV10 relaxations of the surfaces that products leave behind, in our DFT code, with other functionals' single points (119 atoms): 2,658 s on 16 vCPUs (Intel Xeon).", "HSE06 single points in our DFT code, from r²SCAN+rVV10's states, 2 runs (120 atoms): 54 s each on one H100.", "basin hopping on the learned potentials PET-MAD-XS and PET-MAD-S (1.6), 2 runs (120 atoms): 1,296 to 1,845 s each on 16 vCPUs (AMD EPYC).", "r²SCAN+rVV10 relaxations of a coverage's candidates in our DFT code, with other functionals' single points (120 atoms): 3,222 s on 16 vCPUs (Intel Xeon).", "relaxations with a learned potential, and not DFT, 2 runs (120 atoms): 1 s each on one shared H100.", "a look for atoms to remove, on the learned potential PET-MAD-S (1.6): 4 s on 16 vCPUs (Intel Xeon)."]}